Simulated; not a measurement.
{"formula": "Na2AcScTe4", "space_group": "P2/m", "property": "orbital make-up of the electronic states", "method": {"name": "r²SCAN+rVV10, with Löwdin's projections of the states", "program": "our DFT code", "known_error": "In our tests on 61 crystals, our DFT code and VASP agreed within 0.05 eV on a centre and 1 point on a share nine times in ten, but another choice of orbitals often changes a share by 10 to 60% of itself, and typically moves a centre by 0.1 eV, or by 0.3 for an early metal's d and 0.7 for a metal's p."}, "notes": ["Our DFT code projects the states on free atoms' orbitals, made orthogonal by Löwdin's method, and our own script averages over energy, so counts and shares are approximate.", "A shell's centre is the mean energy of the middle 80% of its filled states, over all its element's atoms, and its marks are the means around their 10% and 90% points. Its count includes its share of the bonds, so a formally empty shell has one too.", "Energies are from the valence-band top, and states are counted down to −12 eV, or −17 for Sc 3d, Ac 6d, Te 5s and Te 5p. A shell may have gaps between its marks, so its centre is a mean and needn't be a level. Weight in a distant band can pull a mark far out, and the centre too.", "The shares of the highest filled and the lowest empty state are means over any states that are degenerate with them. Those within 0.3 eV can differ, since a flatter band nearby can outweigh that state.", "The rest of the states lies in shells that aren't named, such as most elements' outer s, or in no orbital, as between the atoms. Most metals' empty p shells aren't projected on, so their neighbours' counts and shares take in part of that weight.", "The d shells of Sc and Ac are wide enough to take in part of the neighbours' states, so their weight in the filled states can be too high.", "The f shell of Ac is empty in the free atom, so its count is mixed in from other states, and its weight in the filled states depends much on the projection.", "These states are calculated without spin–orbit coupling, which would split Te 5p.", "The remaining notes are on the crystal's structure and ground state.", "The gap in r²SCAN+rVV10 is typically 20 to 30% too narrow, by our tests.", "With spin–orbit coupling a gap in r²SCAN+rVV10 is usually too narrow, so it needn't be nearer the real one than the gap without."], "values": {"filled_shells": {"Sc 3d": {"electrons_per_atom": 1.6, "centre_eV": -1.76, "lower_mark_eV": null, "upper_mark_eV": -1.0}, "Ac 6d": {"electrons_per_atom": 2.0, "centre_eV": null, "lower_mark_eV": null, "upper_mark_eV": -1.0}, "Ac 5f": {"electrons_per_atom": 0.5, "centre_eV": -2.33, "lower_mark_eV": -9.8, "upper_mark_eV": -0.4}, "Te 5s": {"electrons_per_atom": 1.7, "centre_eV": -10.06, "lower_mark_eV": -10.5, "upper_mark_eV": -9.4}, "Te 5p": {"electrons_per_atom": 4.8, "centre_eV": -1.68, "lower_mark_eV": -2.9, "upper_mark_eV": -0.6}}, "shares_within_0.3_eV_of_the_valence_band_top_percent": {"Te 5p": 90, "Ac 5f": 5, "Ac 6d": 2, "Sc 3d": 1, "the rest": 2}, "shares_within_0.3_eV_of_the_conduction_band_bottom_percent": {"Sc 3d": 69, "Ac 6d": 16, "Te 5p": 6, "Ac 5f": 1, "Te 5s": 1, "the rest": 7}, "shares_of_the_highest_filled_state_percent": {"Te 5p": 91, "Ac 5f": 6, "Te 5s": 1, "the rest": 2}, "shares_of_the_lowest_empty_state_percent": {"Sc 3d": 66, "Ac 6d": 21, "Te 5p": 4, "the rest": 8}}, "structure": {"cell": {"a": 7.824, "b": 4.484, "c": 7.87, "beta": 109.18}, "sites": [["Na", "1a", 0, 0, 0], ["Na", "1e", 0.5, 0.5, 0], ["Sc", "1f", 0, 0.5, 0.5], ["Ac", "1g", 0.5, 0, 0.5], ["Te", "2m", 0.2187, 0, 0.729], ["Te", "2n", 0.2236, 0.5, 0.2559]], "relaxed_in": "r²SCAN+rVV10", "starting_structure": "a calculated one from the Alexandria database"}, "ground_state": {"method": "r²SCAN+rVV10", "program": "our DFT code", "energy_above_hull_meV_per_atom": 49, "magnetic_order": "none"}, "notes_on_the_results": {"notes": ["Part of Ac 6d lies far down, among the s bands, which pull its lower mark down to −10.1 eV, and can pull its centre too, which comes out at −2.96 eV, so neither is given as a value.", "Part of Sc 3d lies far down, among the s bands, which pull its lower mark down to −5.7 eV, so that isn't given as a value."]}, "run_times": {"this_property": ["Our DFT code, r²SCAN+rVV10 single point with density of states (8 atoms, 96 k-points, 832-point k-mesh for the density of states): 53 s on 16 vCPUs (Intel Xeon)."]}}